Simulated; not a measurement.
{"step": "AlH(CH3)2Cl* → AlH(CH3)2* + Cl*", "face": "RuAl(110)", "about": "Part of a network of reactions for the thermal atomic layer deposition of RuAl on itself. The slab was cut from the crystal at rev-vdW-DF2's lattice (a = 2.993 Å), and is 6.3 Å thick, with its lowest 50% of atoms held and Al and Ru outermost. In rev-vdW-DF2 its surface energy is 42% above that of the lowest face that was tried, (100), at chemical potentials midway between those of the film's equilibria with its two neighbouring solids. In rev-vdW-DF2's tests of this slab with Cl, CO and an adatom, a finer k-mesh than the energies' moved an energy of adsorption by up to 0.007 eV (0.4%), a wider cell (where the site was the same) by 0.01 eV (0.6%), and more held layers by 0.05 eV (2.7%), where the percentages are of those energies' mean size. The clean slab has no moment in rev-vdW-DF2, but r²SCAN+rVV10 has a magnetic state that is 1 meV an atom lower, which isn't used.", "method": "Plane-wave PAW DFT in our DFT code. rev-vdW-DF2 made the structures and vibrations, from starts that learned potentials proposed, and r²SCAN+rVV10, optB88-vdW and RPBE are single points on those structures. optB88-vdW is close kin to rev-vdW-DF2, so their agreement shows little, and RPBE has no dispersion, so it binds large fragments too weakly. A star marks what is adsorbed. Each fragment is alone in its cell on a clean face, where a film that grows is crowded and rough. Energies are electronic, with no zero-point energy unless they say so. The slab is Al32Ru32, with its lowest 32 atoms held, in a cell of 1.01 nm² by 25 Å, with a dipole correction. Its k-mesh is 2×2 shifted for structures and 3×3 for energies, which are extrapolated from a Gaussian smearing of 0.2 eV. Each energy had a search for lower electronic states. rev-vdW-DF2's also tested for a magnet, and the other methods have spin only where it found one. Wavenumbers are with the slab held still, so by the reduced mass the stretch of a bond to one of its atoms is too low, by up to about half where that atom is much the lighter. Reactants and products are each at their lowest found, and apart, from runs that aren't among those timed here. For a metal complex that any cycle doses, a whole silane, H2, O2, O3 and N2O, that is only among the forms in which it lands from the gas. Atoms count as bonded within 1.22 times the sum of their covalent radii plus 0.1 Å, and hollows of different stacking aren't told apart.", "search": "The learned potential PET-MAD began 18 scans and 40 guesses with the bonds half made, and refined the lowest, which it also tried at 24 other places. Another learned potential climbed from 32 copies of the lowest tops. DFT tried 4 of the lowest paths, and a lower one may exist. Moves between sites and conformers are taken to be faster than the step. One calculator jumped between all these structures, which is the likely cause of any warning on its trajectory's energy.", "known_errors": ["Against 15 barriers of small molecules on Ru, Rh, Ir and NiAl, derived from measurements (three are those of functionals that match molecular beams, one of them RPBE), the mean absolute error was 0.41 eV (46% of the mean size) in rev-vdW-DF2, 0.50 (55%) in r²SCAN+rVV10, 0.35 (39%) in optB88-vdW and 0.16 (18%) in RPBE. On average rev-vdW-DF2 put the 7 from the gas 0.56 eV (77%) too low, the 5 splittings on the surface 0.29 eV (31%) too low and the 3 recombinations 0.28 eV (22%) too high. In rev-vdW-DF2, 29 differences between them of over 0.2 eV (0.87 on average) were 58% off, and 86% had the right sign. So rev-vdW-DF2 missed our pass mark (0.2 eV and 25%, with differences under 50% off and 85% right in sign). RPBE met it. Trends between faces are barely tested. No measured case had a halogen, a precursor or a large ligand, or was on Mo or a silicide.", "In all 26 whole reactions that were checked against tabulated enthalpies (of metal halides, carbonyls and RuO₄), all four methods put the way from the gaseous precursor to the film too far uphill, by a mean 1.6 to 1.9 eV a molecule (47% to 57% of the mean size). Their spread doesn't show this error, and how it's shared among the steps is unknown.", "A random 162 steps were searched again on PET-MAD alone, about three times as hard and from another seed. In rev-vdW-DF2 its top was over 0.1 eV lower (about 14% of a typical barrier) in 24, and that much higher in 11. Only 10 of the lower ones were converged saddles that lead to the products, and those were at most 0.5 eV lower.", "As a test of the program alone, VASP made r²SCAN+rVV10 single points on the same structures for 1099 steps of smaller fragments without spin. Its barriers differed from our DFT code's by a mean 0.004 eV (0.6% of their mean size), and by at most 0.03."], "outcome": "The top is a saddle that was converged on DFT's forces, with a negative curvature along its mode. DFT relaxations from its two sides gave the structures before and after it. Those could stop at 0.05 eV/Å, so either may be a shelf and no true minimum. The saddle's mode hardly changes the reacting Al–Cl distance, so it's mainly another motion, such as a turn, a slide or an approach to the slab.", "top_above_the_reactants_eV": {"rev-vdW-DF2": 0.0, "r²SCAN+rVV10": 0.01, "optB88-vdW": 0.0, "RPBE": 0.0, "range": "0.01 eV, of values near zero (0.01 eV without RPBE)"}, "reaction_energy_eV": {"rev-vdW-DF2": -0.52, "r²SCAN+rVV10": -0.52, "optB88-vdW": -0.49, "RPBE": -0.58, "range": "0.09 eV, 17% of their mean size (0.03 eV without RPBE)", "signs": "agree"}, "rates": {"about": "By transition-state theory, at kT/h over the highest in free energy of the top and the two sides, with no tunnelling, diffusion or count of equivalent paths. Where two fragments meet, a constant is per site, and is to be multiplied by both coverages. The adsorbate's atoms vibrate harmonically on a rigid slab, with imaginary modes and those under 50 cm⁻¹ raised to that, which understates the entropy of what is loosely bound.", "°C": [200, 300, 400], "forward": {"rev-vdW-DF2_zero_point_change_to_the_top_eV": -0.03, "rev-vdW-DF2_prefactor_over_the_top_at_300_°C_per_s": "8.0e+12", "log10_rate_constant_per_s": {"rev-vdW-DF2": [13.0, 13.1, 13.1], "r²SCAN+rVV10": [13.0, 13.0, 13.0], "optB88-vdW": [13.0, 13.1, 13.1], "RPBE": [13.0, 13.1, 13.1], "range": [0.0, 0.1, 0.1], "range_without_RPBE": [0.0, 0.1, 0.1]}}, "backward": {"rev-vdW-DF2_zero_point_change_to_the_top_eV": -0.03, "rev-vdW-DF2_prefactor_over_the_top_at_300_°C_per_s": "5.3e+12", "log10_rate_constant_per_s": {"rev-vdW-DF2": [7.3, 8.3, 9.0], "r²SCAN+rVV10": [7.4, 8.3, 9.0], "optB88-vdW": [7.6, 8.6, 9.3], "RPBE": [6.7, 7.8, 8.6], "range": [0.9, 0.8, 0.7], "range_without_RPBE": [0.3, 0.3, 0.3]}}}, "in_rev-vdW-DF2": {"apart": {"AlH(CH3)2Cl*": "Al to 1 Al and 2 Ru; C to 1 Ru; Cl to 1 Al and 2 Ru; H to 1 Al and 2 Ru", "AlH(CH3)2*": "Al to 1 Al and 2 Ru; C to 1 Ru; H to 1 Ru", "Cl*": "Cl to 1 Al and 2 Ru"}, "along_the_path": {"before": {"eV_against_the_top_on_the_structures_mesh": -0.01, "parting_Al1–Cl10_Å": 2.67, "bonded": "Al to 1 Al and 2 Ru; C to 1 Ru; Cl to 1 Al and 2 Ru; H to 1 Al and 2 Ru"}, "top": {"eV_against_the_top_on_the_structures_mesh": 0.0, "parting_Al1–Cl10_Å": 2.71, "bonded": "Al to 1 Al and 2 Ru; C to 1 Ru; Cl to 1 Al and 2 Ru; H to 1 Al and 1 Ru"}, "after": {"eV_against_the_top_on_the_structures_mesh": -1.11, "parting_Al1–Cl10_Å": 3.56, "bonded": "Al to 2 Al and 2 Ru; C to 2 Ru; H to 1 Ru; Cl to 1 Al and 2 Ru; H to 2 Ru"}}, "at_the_top": {"bonds_to_the_slab_Å": {"Al1–Ru(s)": [2.59, 2.85], "Al1–Al(s)": [2.74], "C2–Ru(s)": [2.51], "Cl10–Ru(s)": [2.56, 2.57], "Cl10–Al(s)": [2.57], "H11–Ru(s)": [1.72], "H11–Al(s)": [1.85]}, "own_bonds_Å": {"Al1–C2": 2.02, "Al1–C6": 1.97, "Al1–Cl10": 2.71, "Al1–H11": 1.97}, "bader_charge_e": -0.47, "bader_charges_e": {"Al1": 2.12, "C2": -0.73, "C6": -0.69, "Cl10": -0.67}, "work_function_eV": {"clean": 4.91, "with_it": 4.68}, "d_band_centre_of_the_bonded_atoms_when_clean_eV": -0.83, "largest_move_of_a_slab_atom_Å": 0.21, "wavenumbers_cm-1": "370i 54 75 97 111 118 129 136 152 191 208 249 304 482 527 600 621 647 687 1145 1159 1204 1309 1380 1392 1400 1435 2627 2931 2932 3001 3007 3021", "structure_Å": "Al1 0.00 0.00 2.22; C2 1.50 1.28 2.67; H3 2.28 1.80 2.04; H4 2.10 0.69 3.38; H5 1.01 2.10 3.20; C6 -0.76 -0.91 3.79; H7 -0.81 -0.21 4.65; H8 -1.77 -1.29 3.59; H9 -0.13 -1.76 4.08; Cl10 -2.01 1.80 1.99; H11 1.27 -0.91 1.02; Al(s) -0.88 0.99 -0.18; Ru(s) 1.70 1.03 0.18; Ru(s) -0.06 -1.44 0.08; Ru(s) -3.52 1.08 0.04; Ru(s) -1.81 3.44 0.03; Al(s) 2.64 -1.50 -0.08"}}, "notes": ["Past the top further bonds part, to give Al(CH3)* + CH3* + Cl* + H*, so the path doesn't end at the equation's products, and any backward rate follows only from detailed balance."], "run_times": ["a search for a fragment's poses with the learned potential PET-MAD (75 atoms): 351 s on 16 vCPUs (Intel Xeon).", "a search for a step's saddles with the learned potential PET-MAD (75 atoms): 2,095 s on 16 vCPUs (Intel Xeon).", "rev-vdW-DF2 search for a saddle and its ends in our DFT code, with the learned potential PET-MAD choosing the steps, 2 runs (75 atoms): 507 to 2,911 s each on 16 vCPUs (Intel Xeon).", "rev-vdW-DF2 relaxation of a slab in our DFT code (64 atoms): 22 s on 16 vCPUs (AMD EPYC).", "rev-vdW-DF2 single point on a slab in our DFT code, with a search for lower electronic states, 3 runs (64 to 75 atoms): 15 to 615 s each on 16 vCPUs (AMD EPYC, Intel Xeon).", "r²SCAN+rVV10 single point on a slab in our DFT code, with a search for lower electronic states, 2 runs (64 to 75 atoms): 103 to 202 s each on 16 vCPUs (AMD EPYC, Intel Xeon).", "optB88-vdW single point on a slab in our DFT code, with a search for lower electronic states, 2 runs (64 to 75 atoms): 29 to 50 s each on 16 vCPUs (AMD EPYC).", "RPBE single point on a slab in our DFT code, with a search for lower electronic states, 2 runs (64 to 75 atoms): 24 to 35 s each on 16 vCPUs (AMD EPYC, Intel Xeon).", "searches for saddles and their ends with a learned potential, and not DFT (75 atoms): 23 s on one shared H100.", "rev-vdW-DF2 force constants of an adsorbate by finite differences in our DFT code, 2 runs (75 atoms): 473 to 1,004 s each on 16 vCPUs (AMD EPYC, Intel Xeon)."]}